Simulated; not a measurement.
{"formula": "Ga2RuBr8", "space_group": "C2/m", "property": "relaxed structure and formation energy", "method": {"name": "r²SCAN+rVV10", "program": "dft", "known_error": "On crystals of molecules or chains in our tests, it missed measured formation enthalpies by 0.07 eV per atom and volumes by 3% on average. Its competing phases and elements may have used any of our builds. Put on one zero, their energies agreed within 0.13 meV per atom in nine of ten, but about one magnetic run in fifty ended in another state."}, "notes": ["The hull is built from a list of measured and predicted phases of these elements, in the same method. Most of those were relaxed by a learned potential and then loosely by DFT, which in a few left the potential's cell as it was.", "In our tests the cohesive energies of 22 transition metals missed by 0.4 eV per atom on average, and a compound carries its elements' errors in proportion.", "A label such as Br1 counts that element's sites, in the structure's order.", "Our list of phases has no other structure of this formula, so none was compared.", "The gap of a halide in r²SCAN+rVV10 is typically 25 to 35% too narrow, by our tests."], "caution": "Some of these results are doubtful; see the notes after them.", "structure": {"cell": {"a": 13.207, "b": 7.753, "c": 6.257, "beta": 93.37}, "sites": [["Ga", "4i", 0.1692, 0, 0.6017], ["Ru", "2a", 0, 0, 0], ["Br", "4i", 0.1664, 0, 0.2223], ["Br", "4i", 0.3386, 0, 0.7061], ["Br", "8j", 0.0766, 0.2246, 0.7635]], "relaxed_in": "r²SCAN+rVV10", "before_relaxation": {"source": "a calculated one from the Alexandria database", "space_group": "C2/m", "cell": {"a": 12.465, "b": 10.1, "c": 6.413, "beta": 98.83}, "sites": [["Ga", "4i", 0.1866, 0, 0.6387], ["Ru", "2a", 0, 0, 0], ["Br", "4i", 0.1767, 0, 0.2582], ["Br", "4i", 0.3714, 0, 0.7594], ["Br", "8j", 0.0852, 0.1722, 0.7864]]}}, "values": {"formation_energy_eV_per_atom": -0.735, "energy_above_hull_meV_per_atom": 26, "cohesive_energy_eV_per_atom": 2.97, "band_gap_eV": 1.65, "gap_is_direct": false, "least_direct_gap_eV": 1.73, "density_g_per_cm3": 4.57, "volume_Å3_per_atom": 29.07, "magnetic_order": "none", "dimensions_of_bonding": 1, "is_polar": false, "nearest_neighbours_Å": {"Ga–Br": 2.29, "Ru–Br": 2.53}, "neighbours": {"Ga": "4 Br (1 at 2.29, 1 at 2.37 and 2 at 2.39 Å) [GaBr₄ tetrahedron, angles 94 to 117°]", "Ru": "6 Br at 2.53 Å [RuBr₆ octahedron, angles 87 to 93°]", "Br1": "1 Ga at 2.37 Å and 1 Ru at 2.53 Å (Ga–Br–Ru 121°)", "Br2": "1 Ga at 2.29 Å", "Br3": "1 Ga at 2.39 Å and 1 Ru at 2.53 Å (Ga–Br–Ru 89°)"}, "shortest_distances_of_other_pairs_Å": {"Ga–Ru": 3.44}, "lowest_mixture_of_other_formulas": [{"formula": "GaBr3", "space_group": "P2_1/c", "share_of_atoms": 0.727, "formation_energy_eV_per_atom": -0.912, "structure_is_from": "the Materials Project"}, {"formula": "RuBr3", "space_group": "Pmmn", "share_of_atoms": 0.242, "formation_energy_eV_per_atom": -0.405, "structure_is_from": "the Materials Project"}, {"formula": "Ru", "share_of_atoms": 0.03}], "energy_above_that_mixture_meV_per_atom": 26}, "notes_on_the_results": {"notes": ["DFT reaches this structure both by itself and after a learned potential has taken the relaxation's first steps. No distortion of lower symmetry was looked for, except any that an order of spins or orbitals brings, so the crystal may be unstable against one.", "The crystal's relaxation moved far from the starting structure.", "Through its 4 Br, Ga shares an edge with 1 Ru, and a corner with 1 Ru. Through its 6 Br, Ru shares edges with 2 Ga, and corners with 2 Ga.", "The strongest bonds, judged by their lengths, form chains, and the shortest contact between those is Br–Br at 3.80 Å.", "The formation energy is relative to α-Ga, hcp Ru and solid Br₂.", "No moments survive from a start with parallel spins.", "The band gap is indirect, from the zone-boundary point k = (1, 0, 0) to Γ. The least direct gap lies at Γ. Here k is in the reciprocal axes of the conventional cell."]}, "run_times": {"relaxation_and_ground_state": ["The learned potential PET-MAD, first guess at the structure, which DFT may not use (11 atoms): 13 s on 4 vCPUs (AMD EPYC).", "r²SCAN+rVV10 single point, 2 runs (11 atoms, 30 k-points, spin-polarised): 21 to 24 s each on 4 vCPUs (Intel Xeon).", "r²SCAN+rVV10 relaxation, 4 runs (11 atoms): from 3 s (30 k-points, 2 steps) to 9 s (120 k-points, 2 steps) on 16 vCPUs, summing to 25 s.", "r²SCAN+rVV10 relaxation (11 atoms, 18 k-points, 9 steps): 29 s on 4 vCPUs (Intel Xeon).", "r²SCAN+rVV10 single point with band energies (11 atoms, 30 k-points, bands at 78 k-points): 7 s on 16 vCPUs (Intel Xeon).", "r²SCAN+rVV10 single point with band energies (11 atoms, 30 k-points, bands at 10 k-points): 13 s on 4 vCPUs (Intel Xeon).", "Together these used 15 vCPU-minutes."]}}